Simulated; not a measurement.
{"formula": "Sr6Nb2O11", "space_group": "P1", "property": "second-order optical susceptibility", "method": {"name": "r²SCAN perturbation theory to third order, for the electrons at low frequency with the ions held", "program": "The DFT code, with our own scripts for the figures over directions", "known_error": "In our tests on 17 crystals with gaps over 1.5 eV in r²SCAN, a main entry was typically 15% from the one measured with infrared light and at worst 3 times it, in NaNO₂, and small entries were far rougher."}, "notes": ["The response has local fields but no excitons, and keeps r²SCAN's own gap, which is about 4.1 eV on its k-mesh, though a mesh can miss the band edges.", "d is half of χ⁽²⁾, in Voigt's notation with x along a and y in the plane of a and b. Symmetry, and Kleinman's at low frequency, gives the entries that aren't listed, and all change sign in the inverted crystal.", "A powder's d is Kurtz and Perry's root mean square over orientations, which ignores phase matching. The largest d is a size, without its sign.", "Miller's ratio is the powder's d over the cube of the mean linear susceptibility.", "The remaining notes are on the crystal's structure and ground state.", "In a wide-gap oxide of Ti, V, Nb, Ta, Mo or W, the gap in r²SCAN is typically 0 to 15% below the measured edge of absorption, by our tests."], "structure": {"cell": {"a": 5.952, "b": 5.962, "c": 19.284, "alpha": 81.7, "beta": 82.42, "gamma": 60.09}, "sites": [["Sr", "1a", 0, 0, 0], ["Sr", "1a", 0.0257, 0.081, 0.8166], ["Sr", "1a", 0.177, 0.2625, 0.402], ["Sr", "1a", 0.2273, 0.3586, 0.2186], ["Sr", "1a", 0.3091, 0.3161, 0.0301], ["Sr", "1a", 0.3882, 0.4441, 0.689], ["Sr", "1a", 0.4734, 0.5877, 0.5004], ["Sr", "1a", 0.5252, 0.6342, 0.3178], ["Sr", "1a", 0.6641, 0.7178, 0.9011], ["Sr", "1a", 0.6924, 0.7954, 0.7183], ["Sr", "1a", 0.8271, 0.8905, 0.5292], ["Sr", "1a", 0.8774, 0.0428, 0.1888], ["Nb", "1a", 0.0281, 0.2454, 0.6093], ["Nb", "1a", 0.342, 0.3997, 0.8596], ["Nb", "1a", 0.6742, 0.6796, 0.1093], ["Nb", "1a", 0.8483, 0.9568, 0.359], ["O", "1a", 0.0065, 0.6797, 0.1093], ["O", "1a", 0.0528, 0.5182, 0.7954], ["O", "1a", 0.0836, 0.0691, 0.2964], ["O", "1a", 0.0968, 0.6719, 0.9236], ["O", "1a", 0.1479, 0.7031, 0.4167], ["O", "1a", 0.1601, 0.0632, 0.529], ["O", "1a", 0.1831, 0.4761, 0.5817], ["O", "1a", 0.2153, 0.1081, 0.6901], ["O", "1a", 0.2337, 0.1548, 0.9126], ["O", "1a", 0.4443, 0.6453, 0.802], ["O", "1a", 0.4863, 0.8041, 0.0288], ["O", "1a", 0.5194, 0.0392, 0.1369], ["O", "1a", 0.5411, 0.5553, 0.1898], ["O", "1a", 0.5443, 0.2005, 0.3047], ["O", "1a", 0.5903, 0.1199, 0.7984], ["O", "1a", 0.6244, 0.8425, 0.422], ["O", "1a", 0.6283, 0.2911, 0.9244], ["O", "1a", 0.6967, 0.5777, 0.6097], ["O", "1a", 0.7522, 0.2404, 0.4214], ["O", "1a", 0.7976, 0.0904, 0.6361], ["O", "1a", 0.9023, 0.32, 0.0817], ["O", "1a", 0.9294, 0.6883, 0.2941]], "relaxed_in": "r²SCAN", "starting_structure": "a calculated one from the Alexandria database"}, "values": {"powder_d_pm_per_V": 0.6, "largest_d_with_pump_and_harmonic_polarised_alike_pm_per_V": 0.95, "light_polarised_for_that_d": "at θ = 87° from z and φ = −117° from x", "d_pm_per_V": {"d22": 0.75, "d23": -0.72, "d11": 0.32, "d16": 0.24, "d12": 0.23, "d32": -0.22, "d31": 0.18, "d13": -0.17, "d14": 0.02, "d33": 0.0}, "refractive_indices_for_light_polarised": {"at θ = 85° from z and φ = −36° from x": 1.923, "at θ = 50° from z and φ = 58° from x": 1.943, "at θ = 40° from z and φ = −132° from x": 1.945}, "miller_ratio_pm_per_V": 0.029}, "ground_state": {"method": "r²SCAN", "program": "dft", "energy_above_hull_meV_per_atom": 0, "magnetic_order": "none"}, "run_times": {"this_property": ["r²SCAN DFPT Raman tensors and χ⁽²⁾ with their ground state (38 atoms, 9 k-points, further k-points of its own for the field's response): 8.1 min on 16 vCPUs (Intel Xeon)."]}}